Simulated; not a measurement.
{"material": "ZrO2 with Ca on 3.12% of the cation sites, compensating vacancies on 1.56% of the O sites and uncompensated vacancies on 3.12% of the O sites, stress-free", "series": ["ZrO2 with 1 Ca on cation sites, 1 anion vacancy and n uncompensated anion vacancies, in a cell of 32 formula units, stress-free: the number n changes", "Fluorite oxides with 1 Ca on cation sites, 1 anion vacancy and 2 uncompensated anion vacancies, in a cell of 32 formula units, stress-free: the host changes", "ZrO2 with 1 X on cation sites, 1 anion vacancy and 2 uncompensated anion vacancies, in a cell of 32 formula units, stress-free: the element X changes"], "method": "Plane-wave PAW DFT in our DFT code, with static nuclei, in a neutral periodic cell of 32 formula units, Zr31CaO61. Structures were searched with the learned potential PET-MAD, which also proposed the steps, and relaxed on r²SCAN+rVV10's forces at the k-point (¼, ¼, ¼). Values in r²SCAN, PBEsol and LDA are each relaxed again in that functional, on its own lattice, and HSE06's are single points on the r²SCAN+rVV10 structures. Energies, gaps and charges are taken on four k-points that include Γ, after a search for lower electronic states, which also tries spin in the main method, and in the others if the gap is narrow. A gap is between the last filled and the first empty level there, a defect's included. The smooth cutoff is centred at 570 eV, or 510 eV in HSE06. The cell's edges are free and its angles held. The polar phase's long axis is a, its polar and spacer layers alternate along b, and its polar axis is c. Space groups are those of the pure oxides. The starting state was tested for a plateau by relaxing its atoms further, towards 0.001 eV/Å, and then its cell if they moved, and any fall of over 0.5 meV per formula unit was kept. The reversed states and any minimum on a route weren't tested so. The cations are in one fixed quasi-random arrangement. Coordinations are Hoppe's effective ones, with their weighted bond lengths. The dopants' and vacancies' sites aren't searched again in the reversed state, so it can differ in energy. Uniform reversal is a climbing elastic band on which the rows of anions along c are held in step, as is the ions' net shift along a and b. The atoms are otherwise free. A barrier is its top over the starting state. That top wasn't tested for a second unstable direction, so a lower way may lie beside it. The polarisation is half the charge that a reversal moves along c, by Berry phases. Those phases, and the images' and the reversed state's energies, are at (¼, ¼, ¼). The steepest slope is the field along c at which the band's own path would run downhill throughout. Nothing is relaxed in a field, so it only estimates the intrinsic coercive field. Real films switch by nuclei and moving walls, at lower fields. The free path holds no atoms, and its barrier depends on the cell's size. It was searched with PET-MAD, on which its way between the saddles rests. The other methods have only the saddle that is highest in the main one. PET-MAD would relax an uncompensated vacancy as a charged one, so it searched with those filled, and DFT refined the summits with them empty. So a path that begins at such a vacancy wasn't looked for.", "known_errors": ["The checks against measurements give mean differences, for r²SCAN+rVV10 unless another method is named. Our marks were set beforehand. A value's is in brackets, and changes between compositions or stresses have to be within 50% of their size, with 80% going the right way.", "The polarisation by the tetragonal route, against spontaneous ones inferred from Y-doped HfO2 films: 12% off on 3 values (mark 20%). This met our marks.", "That polarisation, against √3 times the remanent one of (111) HfO2 films with Ce, Y or Zr: 2.1 times as large on 5 values (mark 20%); the changes are 46% off; 2 of 2 go the right way. This missed our marks. A remanent value counts only the part of a film that is polar and switches.", "The steepest slope of a uniform reversal's energy against its polarisation, on the route where it's least, against the coercive fields along c of (111) HfO2 films with Ce, Y or Zr: 7.7 times as large on 5 values (mark 50%). This missed our marks. Films switch by nuclei and moving walls.", "Barriers have no measured values. Other dopants weren't checked, nor the effects of vacancies or strain.", "VASP's r²SCAN+rVV10 differs by 4% on 22 barriers (of 74 meV per formula unit on average).", "In undoped crystals, on 24 barriers (of 106 meV per formula unit on average), the differences from the RPA are 5% for r²SCAN+rVV10, 7% for r²SCAN, 5% for PBEsol, 9% for LDA and 12% for HSE06.", "The free path is searched twice, the second time harder, and the lower sound one is kept. ", "Our DFT code warns that the Berry phases' mesh is coarse, but 2×2×4 k-points changed 15 polarisations by 0.3% at most.", "Another quasi-random arrangement of the dopants changed 48 uniform barriers by 11% on average, and 37 meV per formula unit at most."], "doubts": ["Some of these results are doubtful; see the notes after them."], "starting_state": {"r²SCAN+rVV10": {"a_b_c_A": [5.271, 5.062, 5.089], "volume_per_cation_site_A3": 33.95, "by_element": {"Ca": {"coordination": 5.9, "bond_A": 2.3, "bader_charge_e": 1.58}, "Zr": {"coordination": 6.4, "bond_A": 2.14, "bader_charge_e": 2.61}, "O": {"coordination": 3.4, "bond_A": 2.142, "bader_charge_e": -1.35}}, "mean_anion_shifts_from_fluorite_A": {"tetragonal_along_a": 0.355, "polar_along_c": 0.276, "antipolar_along_c": 0.274}}, "gap_eV": {"r²SCAN+rVV10": 1.49, "HSE06": 2.08}}, "uniform_reversal": {"by the tetragonal structure": {"motion": "The threefold oxygens go back through their fluorite sites, and the same layers end polar.", "barrier_meV_per_formula_unit": {"r²SCAN+rVV10": 34.5, "r²SCAN": 34.0, "PBEsol": 34.8, "HSE06": 33.1}, "polarisation_uC_per_cm2": {"r²SCAN+rVV10": 47.0, "r²SCAN": 45.6, "PBEsol": 48.7, "LDA": 50.1}, "steepest_slope_as_a_field_there_and_back_MV_per_cm": {"r²SCAN+rVV10": [7.0, 5.0], "r²SCAN": [6.9, 4.7], "PBEsol": [7.0, 5.3], "LDA": [9.7, 7.8]}, "reversed_state's_energy_meV_per_formula_unit": {"r²SCAN+rVV10": 21.5, "r²SCAN": 21.0, "PBEsol": 20.0, "LDA": 20.4}, "r²SCAN+rVV10": {"tetragonal_minimum": "yes", "anions'_mean_travel_against_the_cations_A": 0.529, "effective_charge_of_an_anion_over_that_travel_e": -1.98, "images": {"charge_switched_uC_per_cm2": [0.0, 6.6, 13.8, 19.4, 23.1, 46.5, 54.4, 61.9, 68.8, 76.0, 85.1, 94.0], "energy_meV_per_formula_unit": [0.0, 4.7, 15.0, 21.1, 22.5, 15.3, 6.6, 11.4, 22.0, 30.9, 28.3, 21.5], "largest_force_left_eV_per_A": 0.07}}, "top": {"r²SCAN+rVV10": {"a_b_c_A": [5.235, 5.092, 5.098], "volume_per_cation_site_A3": 33.97, "by_element": {"Ca": {"coordination": 6.3, "bond_A": 2.298, "bader_charge_e": 1.58}, "Zr": {"coordination": 6.2, "bond_A": 2.135, "bader_charge_e": 2.61}, "O": {"coordination": 3.3, "bond_A": 2.139, "bader_charge_e": -1.35}}, "mean_anion_shifts_from_fluorite_A": {"tetragonal_along_a": 0.302, "polar_along_c": -0.143, "antipolar_along_c": -0.117}}, "gap_eV": {"r²SCAN+rVV10": 1.4, "HSE06": 2.05}}}, "with the layers changing roles": {"motion": "The spacer layers turn polar as the polar ones turn into spacers. Halfway is the Pbcn structure, or the tetragonal one where the antipolar shift vanishes.", "barrier_meV_per_formula_unit": {"r²SCAN+rVV10": 37.2, "r²SCAN": 36.4, "PBEsol": 36.9, "HSE06": 36.5}, "polarisation_uC_per_cm2": {"r²SCAN+rVV10": 50.3, "r²SCAN": 48.3, "PBEsol": 51.3, "LDA": 53.2}, "steepest_slope_as_a_field_there_and_back_MV_per_cm": {"r²SCAN+rVV10": [7.1], "r²SCAN": [7.1, 3.1], "PBEsol": [7.2], "LDA": [8.9, 7.2]}, "reversed_state's_energy_meV_per_formula_unit": {"r²SCAN+rVV10": 27.5, "r²SCAN": 27.8, "PBEsol": 25.9, "LDA": 25.1}, "antipolar_shift_near_halfway_A": {"r²SCAN+rVV10": 0.02, "r²SCAN": 0.03, "PBEsol": 0.01, "LDA": 0.03}, "r²SCAN+rVV10": {"anions'_mean_travel_against_the_cations_A": 0.543, "effective_charge_of_an_anion_over_that_travel_e": -2.06, "images": {"charge_switched_uC_per_cm2": [0.0, 4.8, 10.7, 16.9, 23.6, 31.1, 39.3, 48.9, 57.8, 67.4, 77.2, 82.2, 88.6, 94.4, 100.5], "energy_meV_per_formula_unit": [0.0, 2.7, 10.6, 19.2, 23.5, 20.9, 13.4, 10.8, 18.5, 31.0, 36.9, 35.7, 32.1, 30.7, 27.5], "largest_force_left_eV_per_A": 0.07}}, "top": {"r²SCAN+rVV10": {"a_b_c_A": [5.24, 5.09, 5.099], "volume_per_cation_site_A3": 34.0, "by_element": {"Ca": {"coordination": 6.2, "bond_A": 2.309, "bader_charge_e": 1.58}, "Zr": {"coordination": 6.2, "bond_A": 2.138, "bader_charge_e": 2.61}, "O": {"coordination": 3.3, "bond_A": 2.141, "bader_charge_e": -1.35}}, "mean_anion_shifts_from_fluorite_A": {"tetragonal_along_a": 0.302, "polar_along_c": -0.143, "antipolar_along_c": 0.134}}, "gap_eV": {"r²SCAN+rVV10": 1.3, "HSE06": 1.91}}}, "across the cation planes": {"motion": "The threefold oxygens go on through a plane of cations, by the Pbcm structure. That moves charge the opposite way to the other two routes.", "barrier_meV_per_formula_unit": {"r²SCAN+rVV10": 124.2, "r²SCAN": 139.4, "PBEsol": 126.6, "LDA": 118.0, "HSE06": 161.5}, "polarisation_uC_per_cm2": {"r²SCAN+rVV10": 65.3, "r²SCAN": 66.7, "PBEsol": 64.9, "LDA": 64.9}, "steepest_slope_as_a_field_there_and_back_MV_per_cm": {"r²SCAN+rVV10": [13.2, 12.5], "r²SCAN": [14.4, 13.7], "PBEsol": [13.7, 13.1], "LDA": [13.3, 12.5]}, "reversed_state's_energy_meV_per_formula_unit": {"r²SCAN+rVV10": 12.3, "r²SCAN": 12.4, "PBEsol": 10.9, "LDA": 11.5}, "r²SCAN+rVV10": {"anions'_mean_travel_against_the_cations_A": 0.725, "effective_charge_of_an_anion_over_that_travel_e": -2.0, "images": {"charge_switched_uC_per_cm2": [0.0, 7.8, 17.6, 31.2, 48.2, 67.2, 84.3, 100.0, 112.6, 122.3, 130.6], "energy_meV_per_formula_unit": [0.0, 6.1, 27.2, 64.3, 105.4, 124.0, 109.2, 74.4, 41.0, 19.6, 12.3], "largest_force_left_eV_per_A": 0.08}}, "top": {"r²SCAN+rVV10": {"a_b_c_A": [5.307, 5.024, 4.931], "volume_per_cation_site_A3": 32.87, "by_element": {"Ca": {"coordination": 5.7, "bond_A": 2.3, "bader_charge_e": 1.57}, "Zr": {"coordination": 5.9, "bond_A": 2.127, "bader_charge_e": 2.59}, "O": {"coordination": 3.1, "bond_A": 2.119, "bader_charge_e": -1.34}}, "mean_anion_shifts_from_fluorite_A": {"tetragonal_along_a": 0.389, "polar_along_c": 0.631, "antipolar_along_c": 0.632}}, "gap_eV": {"r²SCAN+rVV10": 1.13, "HSE06": 1.73}}}}, "easiest_uniform_route": {"r²SCAN+rVV10": "by the tetragonal structure", "r²SCAN": "by the tetragonal structure", "PBEsol": "by the tetragonal structure", "HSE06": "by the tetragonal structure"}, "lowest_free_path_found": {"search": "PET-MAD relaxed 14 paths, towards 3 reversed states. The one that was kept, by its r²SCAN+rVV10 top, began as the route by the tetragonal structure, taken as a moving front. It has 3 high summits in PET-MAD, of which r²SCAN+rVV10 refined 3.", "barrier_meV_per_formula_unit": {"r²SCAN+rVV10": 28.0, "PBEsol": 28.0, "HSE06": 28.5}, "r²SCAN+rVV10": {"barrier_eV_per_cell": 0.9, "barrier_over_the_lowest_uniform_one": 0.81, "rows_of_oxygen_at_the_top": {"under a fifth of the way": 0, "on their way": 6, "over four fifths of the way": 2}}, "top": {"r²SCAN+rVV10": {"a_b_c_A": [5.222, 5.091, 5.096], "volume_per_cation_site_A3": 33.87, "by_element": {"Ca": {"coordination": 6.7, "bond_A": 2.323, "bader_charge_e": 1.58}, "Zr": {"coordination": 6.2, "bond_A": 2.138, "bader_charge_e": 2.61}, "O": {"coordination": 3.3, "bond_A": 2.142, "bader_charge_e": -1.35}}, "mean_anion_shifts_from_fluorite_A": {"tetragonal_along_a": 0.29, "polar_along_c": -0.118, "antipolar_along_c": -0.087}}, "gap_eV": {"r²SCAN+rVV10": 1.43, "HSE06": 2.06}}}, "changes": {"from": "ZrO2 with Ca on 3.12% of the cation sites and compensating vacancies on 1.56% of the O sites, stress-free", "the barrier to uniform reversal by the tetragonal structure, in meV per formula unit": {"r²SCAN+rVV10": 3.1, "r²SCAN": 3.0, "PBEsol": 4.0, "HSE06": 2.8, "methods_agree_on_the_sign": "yes"}, "the barrier to uniform reversal with the layers changing roles, in meV per formula unit": {"r²SCAN+rVV10": -3.2, "r²SCAN": -2.8, "PBEsol": -3.2, "HSE06": -2.5, "methods_agree_on_the_sign": "yes"}, "the barrier to uniform reversal across the cation planes, in meV per formula unit": {"r²SCAN+rVV10": -7.2, "r²SCAN": -3.7, "PBEsol": -9.2, "LDA": -15.3, "HSE06": -1.8, "methods_agree_on_the_sign": "too close to tell"}, "the barrier on the lowest free path found, in meV per formula unit": {"r²SCAN+rVV10": 2.0, "PBEsol": 2.4, "HSE06": 1.8, "methods_agree_on_the_sign": "too close to tell among these, but there is no value in r²SCAN and LDA"}, "the polarisation that reverses by the tetragonal structure, in μC/cm²": {"r²SCAN+rVV10": -1.4, "r²SCAN": -1.1, "PBEsol": -0.6, "LDA": -0.7, "methods_agree_on_the_sign": "yes"}, "the polarisation that reverses across the cation planes, in μC/cm²": {"r²SCAN+rVV10": -0.1, "r²SCAN": 0.1, "PBEsol": -0.3, "LDA": -0.5, "methods_agree_on_the_sign": "too close to tell"}}, "r²SCAN+rVV10_structure_at_the_top_by_the_tetragonal_structure": {"cell_A": [[10.47, 0.0, 0.0], [0.0, 10.184, 0.0], [0.0, 0.0, 10.196]], "fractional_positions": {"Ca": "0.9970 0.0049 0.0285", "Zr": "0.9957 0.0060 0.5297; 0.0087 0.2421 0.2773; 0.0103 0.2423 0.7795; 0.9940 0.5034 0.0272; 0.9943 0.5015 0.5240; 0.0091 0.7500 0.2775; 0.0119 0.7285 0.7564; 0.2574 0.0038 0.2745; 0.2597 0.0090 0.7831; 0.2396 0.2452 0.0280; 0.2397 0.2481 0.5293; 0.2585 0.5062 0.2790; 0.2641 0.5093 0.7826; 0.2349 0.7498 0.0262; 0.2458 0.7530 0.5263; 0.4925 0.0045 0.0287; 0.4884 0.0111 0.5268; 0.5053 0.2478 0.2771; 0.5112 0.2516 0.7777; 0.4897 0.5050 0.0307; 0.4909 0.5082 0.5257; 0.5080 0.7485 0.2795; 0.5208 0.7494 0.7834; 0.7594 0.0070 0.2743; 0.7426 0.0114 0.7666; 0.7448 0.2411 0.0268; 0.7450 0.2546 0.5207; 0.7559 0.5057 0.2759; 0.7621 0.5060 0.7782; 0.7420 0.7400 0.0395; 0.7511 0.7568 0.5241", "O": "0.1470 0.1213 0.1553; 0.1051 0.1140 0.4010; 0.1436 0.1093 0.6471; 0.1177 0.1249 0.8939; 0.0789 0.3556 0.1234; 0.1648 0.3599 0.3762; 0.0791 0.3488 0.6227; 0.1692 0.3645 0.8764; 0.1452 0.6086 0.1441; 0.1064 0.6172 0.3957; 0.1433 0.6129 0.6471; 0.1109 0.6161 0.8962; 0.0977 0.8514 0.1381; 0.1642 0.8619 0.3788; 0.0883 0.8524 0.6188; 0.1503 0.8646 0.8756; 0.3944 0.1348 0.1493; 0.3538 0.1379 0.3985; 0.3924 0.1440 0.6494; 0.3616 0.1394 0.9015; 0.3334 0.3930 0.1242; 0.4157 0.3963 0.3739; 0.3293 0.4029 0.6197; 0.4207 0.4008 0.8700; 0.3994 0.6337 0.1538; 0.3560 0.6374 0.4005; 0.4039 0.6441 0.6507; 0.3618 0.6418 0.9016; 0.3393 0.8926 0.1232; 0.4133 0.8948 0.3784; 0.3350 0.9006 0.6239; 0.4172 0.8954 0.8718; 0.6399 0.1098 0.1448; 0.6049 0.1190 0.3962; 0.6410 0.1293 0.6440; 0.6046 0.1148 0.8950; 0.5866 0.3614 0.1285; 0.6620 0.3601 0.3754; 0.5856 0.3709 0.6288; 0.6719 0.3533 0.8722; 0.6076 0.6156 0.3945; 0.6604 0.6318 0.6545; 0.6132 0.6149 0.9101; 0.5852 0.8494 0.1228; 0.6614 0.8647 0.3808; 0.5960 0.8788 0.6370; 0.6780 0.8616 0.8819; 0.8812 0.1474 0.1573; 0.8567 0.1275 0.4050; 0.8908 0.1314 0.6492; 0.8544 0.1214 0.8940; 0.8265 0.4041 0.1110; 0.9101 0.3863 0.3708; 0.8321 0.4043 0.6180; 0.9192 0.3947 0.8705; 0.8919 0.6333 0.1526; 0.8540 0.6268 0.4107; 0.8641 0.6544 0.8879; 0.8382 0.8843 0.1345; 0.9070 0.8811 0.3930; 0.8538 0.8692 0.6643"}}, "notes_on_the_results": {"doubts": ["In images of the route with the layers changing roles, our DFT code warned of no_initial_moments.", "In r²SCAN and LDA no saddle was found near the free path's top, so it has no value there."]}, "run_times": ["tighter r²SCAN+rVV10 relaxations of the phases in our DFT code, 4 runs (93 atoms): 89 to 261 s each on 8 vCPUs (AMD EPYC, Intel Xeon).", "one route's r²SCAN+rVV10 relaxations and elastic bands in our DFT code, with starts and steps from PET-MAD, 4 runs (93 atoms): 1,717 to 5,181 s each on 8 vCPUs (AMD EPYC, Intel Xeon).", "a search for paths with PET-MAD, and its r²SCAN+rVV10 saddles in our DFT code, 2 runs (93 atoms): 2,129 to 2,597 s each on 16 vCPUs (AMD EPYC, Intel Xeon 6975P-C).", "r²SCAN+rVV10 single points in our DFT code, with a search for lower electronic states and Bader charges (93 atoms): 2,818 s on 8 vCPUs (AMD EPYC 9755).", "the phases, bands and saddle relaxed again in r²SCAN, in our DFT code, with steps from PET-MAD (93 atoms): 3,498 s on 8 vCPUs (AMD EPYC 9755).", "tighter r²SCAN relaxations of the phases in our DFT code (93 atoms): 233 s on 8 vCPUs (AMD EPYC 9755).", "r²SCAN single points in our DFT code, with a search for lower electronic states (93 atoms): 1,651 s on 8 vCPUs (AMD EPYC 9755).", "the phases, bands and saddle relaxed again in PBEsol, in our DFT code, with steps from PET-MAD (93 atoms): 4,186 s on 8 vCPUs (AMD EPYC 9755).", "tighter PBEsol relaxations of the phases in our DFT code (93 atoms): 213 s on 8 vCPUs (AMD EPYC 9755).", "PBEsol single points in our DFT code, with a search for lower electronic states (93 atoms): 779 s on 8 vCPUs (AMD EPYC 9755).", "the phases, bands and saddle relaxed again in LDA, in our DFT code, with steps from PET-MAD (93 atoms): 3,907 s on 8 vCPUs (AMD EPYC 9755).", "tighter LDA relaxations of the phases in our DFT code (93 atoms): 164 s on 8 vCPUs (AMD EPYC 9755).", "LDA single points in our DFT code, with a search for lower electronic states (93 atoms): 410 s on 8 vCPUs (AMD EPYC 9755).", "HSE06 single points in our DFT code, with a search for lower electronic states (93 atoms): 246 s on one H100.", "r²SCAN+rVV10 single points in our DFT code, with a search for lower electronic states and Berry phases (93 atoms): 2,843 s on 8 vCPUs (AMD EPYC).", "r²SCAN single points in our DFT code, with a search for lower electronic states and Berry phases (93 atoms): 2,765 s on 8 vCPUs (AMD EPYC 9755).", "PBEsol single points in our DFT code, with a search for lower electronic states and Berry phases (93 atoms): 609 s on 8 vCPUs (AMD EPYC 9755).", "LDA single points in our DFT code, with a search for lower electronic states and Berry phases (93 atoms): 717 s on 8 vCPUs (AMD EPYC 9755)."]}